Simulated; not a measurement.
{"formula": "C16H12Cl2O4", "space_group": "P-1", "property": "effective masses", "method": {"name": "r²SCAN+rVV10 without spin–orbit coupling or phonons, as the bare bands' conductivity masses, averaged over each edge's carriers at 300 K", "program": "The DFT code and BoltzTraP2 26.3.1"}, "notes": ["A carrier's mass is the harmonic mean over directions.", "The distance to the next band is the least at one k-point, among the states within 0.1 eV of the edge.", "A density-of-states mass gives the effective density of states at 300 K, and can lie under the conductivity mass where a band isn't parabolic.", "Coordinates of k are in the reciprocal axes of the conventional cell.", "The remaining notes are on the crystal's structure and ground state.", "In a crystal of molecules, the gap in r²SCAN+rVV10 was typically 35 to 45% narrower than by G₀W₀ in our tests."], "structure": {"cell": {"a": 7.588, "b": 7.885, "c": 12.512, "alpha": 104.14, "beta": 99.01, "gamma": 91.58}, "sites": [["C", "2i", 0.0487, 0.1053, 0.3764], ["C", "2i", 0.0525, 0.2384, 0.4737], ["C", "2i", 0.1045, 0.7242, 0.483], ["C", "2i", 0.1106, 0.9888, 0.6779], ["C", "2i", 0.1465, 0.3165, 0.1682], ["C", "2i", 0.1735, 0.1468, 0.1122], ["C", "2i", 0.1828, 0.4561, 0.1232], ["C", "2i", 0.2263, 0.3346, 0.528], ["C", "2i", 0.2396, 0.1162, 0.0121], ["C", "2i", 0.2462, 0.4281, 0.0214], ["C", "2i", 0.2647, 0.8179, 0.5358], ["C", "2i", 0.2658, 0.9482, 0.6335], ["C", "2i", 0.2755, 0.2556, 0.9682], ["C", "2i", 0.2831, 0.5709, 0.9678], ["C", "2i", 0.3529, 0.6294, 0.8018], ["C", "2i", 0.3889, 0.5259, 0.6909], ["H", "2i", 0.1013, 0.622, 0.4072], ["H", "2i", 0.115, 0.0934, 0.7528], ["H", "2i", 0.0981, 0.3427, 0.2473], ["H", "2i", 0.1449, 0.0375, 0.1466], ["H", "2i", 0.1728, 0.0759, 0.3452], ["H", "2i", 0.2379, 0.7081, 0.7922], ["H", "2i", 0.2647, -0.0159, 0.9704], ["H", "2i", 0.3308, 0.2335, 0.8919], ["H", "2i", 0.3874, 0.7884, 0.5034], ["H", "2i", 0.4361, 0.6112, 0.643], ["H", "2i", 0.4692, 0.7164, 0.8472], ["H", "2i", 0.4886, 0.4312, 0.7009], ["O", "2i", 0.2222, 0.432, 0.6315], ["O", "2i", 0.2852, 0.7267, 0.0095], ["O", "2i", 0.3153, 0.5046, 0.8635], ["O", "2i", 0.3588, 0.326, 0.4843], ["Cl", "2i", 0.1447, 0.6629, 0.1998], ["Cl", "2i", 0.4665, 0.0628, 0.7028]], "relaxed_in": "r²SCAN+rVV10", "starting_structure": "a measured one from the Crystallography Open Database"}, "values": {"electron_mass_mₑ": 8.2, "electron_masses_by_direction_mₑ": {"at 2° from the normal to the bc plane": 4.1, "at 16° from b": 12, "at 18° from the normal to the ab plane": 23}, "electron_density_of_states_mass_mₑ": 7.9, "effective_density_of_conduction_states_at_300_K_per_cm3": 5.5e+20, "conduction_bottom_at": "zone-boundary point k = (0.5, 0, 0)", "distance_to_the_next_conduction_band_eV": 0.01, "hole_mass_mₑ": 13, "hole_masses_by_direction_mₑ": {"at 18° from [1−10]": 9.1, "at 24° from [110]": 12, "at 13° from c": 32}, "hole_density_of_states_mass_mₑ": 7.4, "effective_density_of_valence_states_at_300_K_per_cm3": 5e+20, "valence_top_at": "zone-boundary point k = (0, 0.5, 0)", "distance_to_the_next_valence_band_eV": 0.01}, "ground_state": {"method": "r²SCAN+rVV10", "program": "dft", "energy_above_hull_meV_per_atom": 244, "magnetic_order": "none"}, "notes_on_the_results": {"on_the_method": {"known_error": "We have no test on crystals of molecules or on bands as narrow as its electrons' and holes', whose masses depend strongly on the functional, and whose real carriers often hop as small polarons."}}, "run_times": {"this_property": ["r²SCAN+rVV10 single point with band energies, 4 runs (68 atoms, 18 k-points): from 43 s (bands at 46 k-points) to 90 s (bands at 320 k-points) on 16 vCPUs (Intel Xeon), summing to 4.7 min.", "BoltzTraP2, band interpolation and Boltzmann transport (68 atoms, 11 bands, 308 irreducible k-points): 4 s on 4 vCPUs (Intel Xeon).", "Together these used 75 vCPU-minutes."]}}